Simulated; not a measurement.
{"material": "amorphous Al₅₄Hf₂₆Si₁₂Y₈ oxide", "nominal_atomic_percent": {"Al": 20.07, "Hf": 9.67, "O": 62.83, "Si": 4.46, "Y": 2.97}, "how_its_cells_were_made": "The learned potential PET-MAD-S 1.6 cooled 6 melts of about 100 atoms (starting temperature 3700 to 4500 K) at 81 to 99 K/ps, with its pressure corrected to DFT's, to 45% of their starting temperature, and then to 300 K in a few ps. VASP, in r²SCAN+rVV10 without spin, then relaxed each glass's atoms and volume at 0 K. Springs kept the hot anions from pairing. So fast a quench leaves more disorder than a real glass has, and the composition may really crystallise or unmix.", "cell": "Number 5 of 6. One cell's values scatter about the glass's.", "atoms_in_the_cell": {"Al": 21, "Hf": 10, "O": 64, "Si": 4, "Y": 3}, "structure": {"method": "A learned potential's quench, last relaxed in r²SCAN+rVV10 by our DFT code.", "cubic_cell_side_angstrom": 10.534, "positions_angstrom": {"Al": [[7.89, 8.59, 5.16], [7.72, 8.09, 2.07], [4.1, 10.41, 3.85], [3.06, 1.46, 0.12], [4.15, 6.37, 10.24], [1.97, 6.03, 7.97], [6.4, 3.78, 4.35], [6.08, 10.4, 6.69], [0.14, 0.37, 10.37], [6.72, 2.73, 7.3], [1.91, 8.73, 3.43], [9.39, 3.72, 7.88], [5.28, 3.22, 10.2], [1.74, 6.19, 0.86], [6.76, 5.15, 9.05], [7.46, 0.46, 3.8], [8.98, 5.72, 3.89], [9.48, 6.26, 9.27], [5.47, 2.1, 2.37], [3.82, 1.76, 7.75], [1.55, 5.72, 4.39]], "Hf": [[9.32, 0.19, 7.04], [4.27, 8.26, 5.92], [6.61, 8.45, 8.89], [1.89, 0.61, 5.78], [4.77, 5.95, 2.96], [0.45, 7.9, 6.39], [4.91, 9.27, 1.17], [2.69, 3.15, 3.13], [7.04, 5.92, 6.2], [0.02, 3.28, 0.62]], "O": [[4.8, 7.97, 9.99], [5.06, 9.18, 7.67], [6.06, 5.6, 4.48], [5.5, 1.49, 7.2], [0.04, 3.72, 6.65], [6.64, 9.7, 0.09], [8.21, 5.05, 7.79], [3.72, 2.24, 1.53], [8.32, 6.41, 2.41], [2.68, 7.6, 7.19], [5.5, 0.26, 2.63], [6.04, 6.4, 7.99], [1.55, 4.43, 1.26], [4.0, 2.32, 9.4], [8.63, 6.86, 5.15], [1.23, 7.78, 1.89], [1.16, 7.48, 4.53], [9.13, 0.98, 3.37], [7.34, 10.21, 8.03], [7.76, 9.17, 3.49], [7.58, 0.08, 5.58], [2.9, 5.17, 3.45], [0.74, 2.1, 2.63], [6.6, 3.31, 8.97], [6.46, 7.91, 5.93], [9.98, 4.24, 9.46], [8.18, 4.3, 4.58], [3.14, 1.33, 4.15], [7.86, 5.59, 10.4], [9.04, 8.55, 1.05], [4.77, 3.5, 3.41], [2.82, 9.42, 5.03], [10.52, 1.27, 5.83], [5.15, 10.04, 5.21], [1.36, 1.68, 10.35], [5.97, 7.69, 1.98], [0.23, 6.61, 7.93], [9.66, 0.34, 8.94], [1.6, 3.4, 4.82], [3.01, 0.24, 7.54], [5.14, 4.97, 10.02], [2.14, 4.31, 8.12], [9.24, 8.88, 6.24], [1.9, 5.48, 6.09], [6.78, 2.12, 3.7], [0.04, 5.13, 3.8], [0.8, 9.14, 10.03], [8.35, 7.59, 8.88], [4.13, 7.3, 4.25], [2.5, 6.54, 9.63], [0.05, 6.7, 0.14], [9.41, 1.6, 0.49], [2.65, 2.45, 6.66], [9.01, 4.05, 1.7], [6.37, 4.79, 1.96], [3.54, 6.41, 1.33], [6.22, 3.9, 6.17], [3.61, 10.35, 10.51], [6.21, 2.21, 0.75], [0.28, 10.22, 1.5], [8.41, 2.25, 7.45], [3.39, 9.35, 2.58], [0.86, 10.18, 3.9], [0.84, 9.7, 7.05]], "Si": [[7.84, 5.12, 1.43], [0.07, 0.57, 2.82], [1.71, 3.85, 6.57], [0.09, 8.32, 0.77]], "Y": [[2.77, 9.08, 8.88], [7.66, 1.04, 9.94], [9.96, 2.98, 4.47]]}}, "density": {"method": "The volume that VASP's r²SCAN+rVV10 gave after the learned potential's quench.", "known_error": "It was 4% from the measured density (root mean square) in 45 oxide glasses and dense films.", "g_per_cm3": 5.33}, "thermal_conductivity": {"method": "Calculated by the harmonic theory of Allen and Feldman, in r²SCAN+rVV10 without spin, by our plane-wave PAW DFT code. That relaxed the cell's atoms again at its volume, to 0.003 eV/Å, and found its force constants by perturbation theory, at 500 eV and Γ. They were interpolated to 4×4×4 wavevectors, with the long-ranged forces of the Born charges. A mode's diffusivity sums its couplings to the others by the heat flux, and we gave that sum's delta function a Gaussian's standard deviation of 1.3 meV, which is four spacings of the lower half of the modes. The modes have Bose–Einstein statistics, and the structure is frozen at every temperature. Anharmonicity, the long free paths of sound waves, any electrons' heat and a film's interfaces are left out.", "known_error": "It usually reads low, and it failed its check on films. For about 55 bulk oxide glasses at room temperature, it gave a median 0.8 of the measured value, and 0.65 to 1.1 for eight in ten. About a quarter of those were measured as diffusivities, which we multiplied by our own heat capacities. For 19 oxide and nitride films the median was 0.8 too, but that range was 0.5 to 1.6, and it predicted the changes between one laboratory's films no better than assuming none. In–Zn and In–Ga–Zn oxides read 0.45 to 0.75, and no oxide of Hf or Zr could be checked. Other temperatures are nearly unchecked, and the cold values can be much lower still, as Si₃N₄'s was at 100 K.", "at_300_k_w_per_m_k": 1.03, "along_x_y_and_z_at_300_k_w_per_m_k": [1.03, 1.09, 0.98], "by_temperature_w_per_m_k": {"100 K": 0.433, "150 K": 0.647, "200 K": 0.815, "250 K": 0.94, "300 K": 1.03, "400 K": 1.15, "500 K": 1.22, "600 K": 1.27}}, "dielectric_response": {"method": "Perturbation theory in r²SCAN+rVV10 by our DFT code, on a shifted 2×2×2 mesh, with the ions' part from the harmonic modes at Γ. One soft mode can dominate that part in a cell.", "known_error": "These weren't themselves checked against measurements. In 356 oxide cells both constants were a median 2% above those of a method in VASP, whose static constant erred by about 25% against measured oxides. That one was 1.6 to 1.8 times too high for five of nine films with much La or Zr, and only 0.4 to 0.6 of the four highest measured constants, those of Nb₂O₅, SrTa₂O₆, LaLuO₃ and a bismuth borate.", "electronic_dielectric_constant": 3.35, "static_dielectric_constant": 13.9, "mean_born_charges_e": {"Al": 2.88, "Hf": 4.69, "O": -2.07, "Si": 3.44, "Y": 3.76}}, "run_times": ["r²SCAN+rVV10 relaxation, perturbation theory with a field and Allen–Feldman sums in our DFT code (102 atoms): 466 s on 16 vCPUs (AMD EPYC)."]}